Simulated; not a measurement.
{"formula": "Ba3IrZn", "space_group": "P2_1/m", "property": "optical response and colour of a metal", "method": {"name": "r²SCAN+rVV10", "program": "dft", "known_error": "In our tests on 21 metals, its reflectance near 633 nm missed the measured one by 4 percentage points in the median, but by 19 to 28 in copper, TiN and AuAl₂, and in an earlier test by 38 in VN."}, "notes": ["The spectrum is that of independent particles, without local fields or spin–orbit coupling. The free electrons' damping isn't calculated, but taken as 0.1 eV. The transitions between bands are smeared by 0.1 eV, and their lifetimes, which would smooth peaks and dips, are left out.", "A reflectance is a flat surface's at normal incidence, and the colour is that of its mirror reflection in daylight. They and ε are means over polarisations. The film is free-standing and has that mean ε, and the sunlight is AM1.5G. The sphere is far smaller than the wavelength, and a value for a range is a mean over photon energy. The dip is the lowest clear local minimum from 390 to 750 nm, and its place is only rough.", "Local fields would change ε most for light polarised perpendicular to its layers.", "The lowest plasmon is taken as the first energy at which ε₁ rises through zero with an ε₂ under 2, or under 5 if that zero is sharp. The strongest peak of energy loss can lie far higher."], "caution": "The crystal's structure or ground state is in some doubt; see the notes after the results.", "structure": {"cell": {"a": 7.501, "b": 4.286, "c": 11.833, "beta": 91.89}, "sites": [["Ba", "2e", 0.1726, 0.25, 0.231], ["Ba", "2e", 0.7171, 0.25, 0.1176], ["Ba", "2e", 0.7713, 0.25, 0.4662], ["Ir", "2e", 0.1296, 0.25, 0.7018], ["Zn", "2e", 0.4629, 0.25, 0.7027]], "relaxed_in": "r²SCAN+rVV10", "starting_structure": "a calculated one from the Alexandria database"}, "values": {"unscreened_plasma_energy_of_free_electrons_eV": 2.01, "least_unscreened_plasma_energy_over_polarisations_eV": 1.81, "polarisation_of_plasmon_and_onset": "in the direction in which the crystal conducts best", "lowest_plasmon_eV": 6.92, "interband_onset_eV": null, "reflectance_percent": {"450 nm": 46, "550 nm": 44, "633 nm": 42, "650 nm": 42}, "permittivity_at_633_nm": {"ε1": 1.7, "ε2": 12}, "dip_in_reflectance": {"wavelength_nm": 650, "reflectance_percent": 42}, "interband_ε2": {"0.5 eV": 41, "0.75 eV": 35, "1 eV": 20, "1.25 eV": 14, "1.5 eV": 14, "2 eV": 12, "3 eV": 9.0, "5 eV": 3.1}, "colour_CIELAB": {"L*": 72, "a*": 0, "b*": -2, "C*": 2}, "sunlight_absorbed_by_an_opaque_piece_percent": 51, "daylight_through_a_10_nm_film_percent": 36, "width_of_hyperbolic_range_eV": 0.0, "absorption_of_a_small_sphere_in_water_um2_per_um3": {"400 to 700 nm": 22, "700 to 1350 nm": 9.0}, "mean_interband_ε2_from_800_to_2500_nm": 24}, "ground_state": {"method": "r²SCAN+rVV10", "program": "dft", "energy_above_hull_meV_per_atom": 64, "magnetic_order": "none", "kind_of_order_is_decided_in_this_method": false}, "notes_on_the_results": {"notes": ["The free electrons' plasma energy is 2.01 eV (2.2 at 32° from a, 1.9 at 30° from c and 1.8 along b). The plasmon is given for light polarised in the direction in which the crystal conducts best. That polarisation's ε₁ first rises through zero at 0.50 eV, but with an ε₂ of 46 that is too damped to count as a plasmon. The lowest zero that is sharp, or has little loss, is the plasmon at 6.92 eV.", "For light polarised in the direction in which the crystal conducts best, the ε₂ of the transitions between bands is already over 1 at 0.3 eV, the lowest energy that is looked at, so no onset is given. A clear window, in which it stays under 1 just above the plasmon, is looked for only where the plasmon lies under 5 eV.", "At 633 nm, by axis, ε is −1.3 + 15i nearly perpendicular to the bc plane, 2.1 + 9.2i at 4° from c and 4.3 + 11i along b. Depending on the polarisation, the reflectance runs from 37 to 51%, a contrast of 14 points.", "The absorption of a small sphere of it in water has no strong, clear peak between 0.5 and 5 eV, but rises to 101 μm² per μm³ by 5 eV. The sphere's plasmon needs ε₁ near −3.5 and a small ε₂.", "From 1.71 eV to 3.12 eV, ε₁ is negative for one polarisation and positive for another, and that is the widest of several such stretches. But to count as hyperbolic it has to be larger in size than ε₂ in both, and no such range is 0.05 eV wide. Within that stretch it comes nearest at 2.69 eV, where ε is −2.4 + 13i at 4° from a and 1.6 + 8.9i nearly perpendicular to the ab plane.", "The remaining notes are on the crystal's structure and ground state.", "The crystal's relaxation moved far from the starting structure."]}, "run_times": {"this_property": ["r²SCAN+rVV10 single point with independent-particle optics (10 atoms, 150 k-points, 200 bands, k·p interpolation between the k-points): 53 s on 16 vCPUs (AMD EPYC)."]}}